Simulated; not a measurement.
{"formula": "Hf7TiO16", "space_group": "P1", "property": "point defect", "of": {"defect": "Al on Ti's site"}, "method": {"name": "DD-RSH-CAM supercell at one k-point, with the atoms held where r²SCAN left them after a search in PBEsol, and corrected for its size", "program": "VASP 6.6.1, with our DFT code for the band gap and the permittivities, and pydefect 0.10.1 for the correction", "known_error": "Four deep acceptors' levels were 0.4 to 1.2 eV deeper than measured."}, "notes": ["Charges from +3 to −1 were calculated, in a supercell of 96 atoms whose images lie 10.1 Å apart. There, at one mean-value k-point, away from Γ, VASP relaxed 14 defect structures with PBEsol, and then, with r²SCAN, the best at each charge that the defect held. A relaxation stops, often at its first step in the second functional, once it is predicted to gain under 4 meV more in the first or 8 meV in the second, and that gain is counted. One that runs out of steps may have up to 50 meV left. The size correction (after Kumagai and Oba) uses a static permittivity of 22 to 30 by axis.", "Only the nearest neighbours are listed, so longer bonds may be left out.", "The remaining notes are on the crystal's structure and ground state.", "In a wide-gap oxide of Ti, V, Nb, Ta, Mo or W, the gap in r²SCAN is typically 0 to 15% below the measured edge of absorption, by our tests."], "caution": "Some of these results are doubtful; see the notes after them.", "values": {"host_band_gap_eV": 5.93, "stable_charges": null, "transition_levels": [{"charges": "+2/0", "above_valence_band_eV": null, "below_conduction_band_eV": null}, {"charges": "0/-1", "above_valence_band_eV": 1.87, "below_conduction_band_eV": 4.06}]}, "structure": {"cell": {"a": 7.06, "b": 7.124, "c": 7.235, "alpha": 118.87, "beta": 119.17, "gamma": 90.49}, "sites": [["Hf", "1a", 0, 0, 0], ["Hf", "1a", 0.0075, 0.5163, 0.0634], ["Hf", "1a", 0.0269, 0.5351, 0.5632], ["Hf", "1a", 0.4781, 0.4805, 0.4979], ["Hf", "1a", 0.4913, 0.5043, 0.9958], ["Hf", "1a", 0.5164, 0.0303, 0.5565], ["Hf", "1a", 0.9709, 0.9864, 0.4948], ["Ti", "1a", 0.5167, 0.0335, 0.071], ["O", "1a", 0.0901, 0.3517, 0.2545], ["O", "1a", 0.1578, 0.5201, 0.8902], ["O", "1a", 0.1704, 0.915, 0.8098], ["O", "1a", 0.2937, 0.1664, 0.6597], ["O", "1a", 0.3516, 0.706, 0.3921], ["O", "1a", 0.3646, 0.1249, 0.3001], ["O", "1a", 0.3793, 0.6273, 0.7487], ["O", "1a", 0.4819, 0.3355, 0.1593], ["O", "1a", 0.5891, 0.8594, 0.2433], ["O", "1a", 0.6491, 0.0246, 0.9026], ["O", "1a", 0.6568, 0.4096, 0.7998], ["O", "1a", 0.8001, 0.6686, 0.6678], ["O", "1a", 0.8363, 0.2129, 0.3938], ["O", "1a", 0.8638, 0.6293, 0.3029], ["O", "1a", 0.8755, 0.1294, 0.7555], ["O", "1a", 0.9851, 0.8443, 0.1669]], "relaxed_in": "r²SCAN", "starting_structure": "an ordered model of a disordered alloy, made by putting other elements into a structure from the Materials Project or the Crystallography Open Database and relaxing it with the learned potential PET-OMat"}, "ground_state": {"method": "r²SCAN", "program": "our DFT code", "energy_above_hull_meV_per_atom": 38, "magnetic_order": "none"}, "notes_on_the_results": {"notes": ["VASP then ran DD-RSH-CAM on five of the defect's structures and on the perfect cell, with the atoms held. Those are the states that were stable in r²SCAN or might become so, and the hybrid hasn't tested any other charge. The valence-band top is the perfect cell's highest level, moved by r²SCAN's step from its k-point to the true top, and the gap of 5.9 eV is DD-RSH-CAM's by our DFT code. These values leave out spin–orbit coupling, which hardly changes the ground state's gap. DD-RSH-CAM's share of exact exchange falls from 100% at short range to 20% at long range, which is the inverse of the crystal's electronic permittivity, and is half way between at 0.3 Å. Where a band edge is made of d levels whose shell isn't full, DD-RSH-CAM's gap can be far too wide: by 1 to 3 eV in the monoxides from MnO to NiO (Liu et al., 2020, J. Phys.: Condens. Matter 32, 015502). In our tests it is 0.7 eV too wide in TiO₂, whose shell is empty, and in LiCoO₂, whose cobalt has no moment, it is 6.5 eV where HSE06 gives 4.2.", "The study in r²SCAN has these doubts. The closed shell at a charge of +1 came out unstable beside a stable open one, from whose structure it wasn't started. So a lower form or spin of it may have been missed, and its energy and levels aren't settled. The hybrid ran only on its structures, so a level beside a charge of +1 isn't settled here either.", "As the Fermi level rises through the gap, the defect's charge seems to go from +2 to 0, then −1. (+2/0) isn't settled, and came out 1.20 eV above the valence-band top and 4.73 eV below the conduction-band bottom. It takes more than one electron at once (negative U), and there the charge +1 lies 0.15 eV higher. (0/−1) lies 1.87 eV above the valence-band top and 4.06 eV below the conduction-band bottom.", "Counting from the valence-band top, the study from r²SCAN's energies, in HSE06's gap of 4.7 eV, has (+2/0) at 0.50 eV; (0/−1) at 1.03 eV. That puts (+2/0) 4.24 eV and (0/−1) 3.72 eV below HSE06's conduction-band bottom. Not all of that study's levels are settled.", "At a charge of −1, it has 6 O at 1.90 to 2.13 Å, where Ti had 6 O at 1.84 to 2.24 Å. At a charge of 0, with one unpaired electron and 77% of the atoms' spin on one O, it has 6 O at 1.91 to 1.98 Å, where Ti had 6 O at 1.84 to 2.24 Å, and lies 0.3 Å off the site. At a charge of +2, with one unpaired electron and 58% of the atoms' spin on one O, it has 6 O at 1.82 to 2.00 Å, where Ti had 6 O at 1.84 to 2.24 Å, and lies 0.4 Å off the site, and one O atom has moved 1.1 Å off its site.", "At a charge of +2, DD-RSH-CAM leaves a force of 2.3 eV/Å, net of any in the perfect cell, on an atom, so that state might gain up to some tenths of an eV by relaxing."]}, "run_times": {"this_property": ["Our DFT code, r²SCAN DFPT permittivity and Born charges with their ground state (24 atoms, 48 k-points, further k-points of its own for the field's response): 34 s on 16 vCPUs (AMD EPYC).", "Our DFT code, RPA@r²SCAN dielectric matrix at one q-point with its ground state (24 atoms, 4 k-points, 1,100 empty bands, 150 eV screening cutoff): 74 s on 16 vCPUs (AMD EPYC).", "Our DFT code, DD-RSH-CAM single point (24 atoms, 3×3×3 k-mesh): 3.4 min on 16 vCPUs (AMD EPYC).", "Our DFT code, DD-RSH-CAM's screened stand-in single point with band energies (24 atoms, 3×3×3 k-mesh, bands at 2 k-points): 4.3 min on 16 vCPUs (AMD EPYC).", "Our DFT code, r²SCAN single point (24 atoms, 48 k-points): 14 s on 16 vCPUs (AMD EPYC).", "Our DFT code, HSE06 single point with band energies (24 atoms, 3×3×3 k-mesh, bands at 2 k-points): 3.2 min on 16 vCPUs (AMD EPYC).", "Our DFT code, r²SCAN single point with band energies (24 atoms, 4×4×4 k-mesh, bands at 4 k-points): 16 s on 16 vCPUs (AMD EPYC).", "Our DFT code, r²SCAN DFPT Γ-point phonons, permittivity and Born charges with their ground state (24 atoms, 48 k-points, further k-points of its own for the field's response): 3.3 min on 16 vCPUs (AMD EPYC).", "pydefect, finite-size charge corrections, 19 runs: 2 to 4 s each on 4 vCPUs, summing to 48 s.", "Its runs, timed or not, include those on the perfect crystal, and the semilocal search for the defect's structures."]}}